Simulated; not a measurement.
{"formula": "Ba4P2O", "space_group": "I4/mmm", "property": "orbital make-up of the electronic states", "method": {"name": "r²SCAN+rVV10, with Löwdin's projections of the states", "program": "our DFT code", "known_error": "In our tests on 61 crystals, our DFT code and VASP agreed within 0.05 eV on a centre and 1 point on a share nine times in ten, but another choice of orbitals often changes a share by 10 to 60% of itself, and typically moves a centre by 0.1 eV, or by 0.3 for an early metal's d and 0.7 for a metal's p."}, "notes": ["Our DFT code projects the states on free atoms' orbitals, made orthogonal by Löwdin's method, and our own script averages over energy, so counts and shares are approximate.", "A shell's centre is the mean energy of the middle 80% of its filled states, over all its element's atoms, and its marks are the means around their 10% and 90% points. Its count includes its share of the bonds, so a formally empty shell has one too.", "What a shell has below the lowest energy that is counted, as in the 2s bands of N, O and F, is left out, so its count can be short.", "Energies are from the valence-band top, and states are counted down to −12 eV, or −17 for Ba 5p. A shell may have gaps between its marks, so its centre is a mean and needn't be a level. Weight in a distant band can pull a mark far out, and the centre too.", "The shares of the highest filled and the lowest empty state are means over any states that are degenerate with them. Those within 0.3 eV can differ, since a flatter band nearby can outweigh that state.", "The rest of the states lies in shells that aren't named, such as most elements' outer s, or in no orbital, as between the atoms. Most metals' empty p shells aren't projected on, so their neighbours' counts and shares take in part of that weight.", "The empty d shell of Ba is projected on for the shares, and not for the counts.", "The d shell of Ba is wide enough to take in part of the neighbours' states, so its weight in the filled states can be too high.", "These states are calculated without spin–orbit coupling, which would split Ba 5p."], "caution": "The crystal's structure or ground state is in some doubt; see the notes after the results.", "structure": {"cell": {"a": 5.099, "c": 16.866}, "sites": [["Ba", "4c", 0, 0.5, 0], ["Ba", "4e", 0, 0, 0.1768], ["P", "4e", 0, 0, 0.3647], ["O", "2a", 0, 0, 0]], "relaxed_in": "r²SCAN+rVV10", "starting_structure": "a calculated one from the Alexandria database"}, "values": {"filled_shells": {"Ba 5p": {"electrons_per_atom": 5.9, "centre_eV": -13.07, "lower_mark_eV": -13.6, "upper_mark_eV": -12.1}, "P 3p": {"electrons_per_atom": 4.8, "centre_eV": -0.82, "lower_mark_eV": -1.4, "upper_mark_eV": -0.3}, "O 2p": {"electrons_per_atom": 5.3, "centre_eV": -2.76, "lower_mark_eV": -3.4, "upper_mark_eV": -1.7}}, "shares_within_0.3_eV_of_the_valence_band_top_percent": {"P 3p": 80, "Ba 5d": 13, "O 2p": 1, "the rest": 6}, "shares_within_0.3_eV_of_the_conduction_band_bottom_percent": {"Ba 5d": 90, "P 3p": 6, "the rest": 4}, "shares_of_the_highest_filled_state_percent": {"P 3p": 94, "the rest": 5}, "shares_of_the_lowest_empty_state_percent": {"Ba 5d": 96, "the rest": 4}}, "ground_state": {"method": "r²SCAN+rVV10", "program": "our DFT code", "energy_above_hull_meV_per_atom": 12, "magnetic_order": "none"}, "notes_on_the_results": {"notes": ["The highest energy at which Ba 5p holds most of the states is −11.86 eV, and the next band begins 3.30 eV above that.", "The remaining notes are on the crystal's structure and ground state.", "The crystal lies 12 meV per atom above another structure of this formula, one from the Materials Project in space group Cmce.", "At its size, the gap in r²SCAN+rVV10 is typically 20 to 40% too narrow, by our tests, and can be under half the real one."]}, "run_times": {"this_property": ["Our DFT code, r²SCAN+rVV10 single point with density of states, 2 runs (7 atoms, 6×6×6 k-mesh, 12×12×12 k-mesh for the density of states): 14 to 15 s each on 16 vCPUs (AMD EPYC).", "Of these, the runs added for the analysis of the shells (methods run: r²SCAN+rVV10) used 4.0 vCPU-minutes.", "Of these, the runs added for the analysis of the band edges (methods run: r²SCAN+rVV10) used 3.7 vCPU-minutes.", "A calculation may also rest on runs that weren't added for it."]}}